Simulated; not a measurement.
{"material": "amorphous SiO₂/largely crystalline HfO₂ with an oxide layer of 50% Dy and 50% Hg", "family": "dipole layers between amorphous silica and largely crystalline hafnia", "design": {"dopant": "Hg", "codopant": "Dy", "share": 50}, "added_cations_1e14_per_cm2": {"Dy": 3.63, "Hg": 3.63}, "method": "Learned potentials made this structure. NEP89 quenched the two films, and PET-MAD relaxed them, and then, with every mass set to 25 u, melted the middle of the stack at 5000 K, held it at 3200 K for 4.5 ps, cooled it to 1400 K in 9 ps and then to 100 K, and relaxed it. r²SCAN in our DFT code at 500 eV (PAW, Γ point, dipole correction) then relaxed it for up to 12 steps, towards 0.12 eV/Å. Atoms tagged 0 stayed where the potentials put them, and those tagged 2 moved as one body. The undoped stacks' and crystalline oxides' values were calculated beforehand in our DFT code, with the same PAW files. A threshold shift is the vacuum step of a blank, which is the same stack with a layer of HfO₂, less this stack's. The learned potential is poor for open 4f shells, so it melted Y in place of Dy, and only the DFT relaxation tells the two apart. There Dy is trivalent, with its 4f electrons held in the core, so their levels are left out of the gap.", "check_against_measurements": "This method missed its check: for six elements, differences between mean shifts were 0.32 V off, where 0.25 was allowed and predicting no change gives 0.44. That supports a large change's direction, and not its size. The other quantities are unchecked. Measured with Dy alone, in other stacks: about −0.25 V from a 1 nm cap, of which an unknown share reached the interface (Van Elshocht et al., Journal of Vacuum Science and Technology B 27, 209, 2009). No measured shift was compared for Hg.", "limits": "There is no silicon channel, gate metal or fixed charge, and the layer was put at the interface by hand. The potentials have no explicit long-range electrostatics. PET-MAD's energies favour large dipoles more than r²SCAN's do, so it probably exaggerates differences between layers. The slab's free faces can set its gap. The melt's height is fixed by an assumed volume for each oxide, which the added thickness mostly repeats.", "note": "This is one small glass. Its step scatters from glass to glass by 0.6 to 1.2 V, depending on the layer, so only the mean of many is a prediction. A state's shares are as our DFT code divides it among the atoms, and another division would give other shares.", "caution": "Some of these results are doubtful; see the notes after them.", "zero_of_the_shifts": "The blank only adds HfO₂ to HfO₂, which should shift nothing, yet its vacuum step lies 0.26 ± 0.05 V from that of the stack with no layer, for an unknown cause. So the zero of these shifts is unsure by about that much, and those from the blank were mostly more negative than the measured ones.", "r2SCAN": {"vacuum_step_hafnia_less_silica_eV": -0.72, "slab_gap_eV": 2.496, "highest_filled_state_shares": {"Si": 0.0, "O": 0.94, "Hf": 0.05, "Dy": 0.0, "Hg": 0.0}, "lowest_empty_state_shares": {"Si": 0.02, "O": 0.45, "Hf": 0.02, "Dy": 0.01, "Hg": 0.5}, "threshold_shift_V": -1.301, "largest_force_left_eV_per_angstrom": 0.328, "dopants": {"Dy": {"effective_coordination_number": 5.53, "oxygen_bond_angstrom": 2.29, "share_of_its_oxygens_on_Si": 0.61, "share_of_its_oxygens_on_Hf": 0.44}, "Hg": {"effective_coordination_number": 2.63, "oxygen_bond_angstrom": 2.118, "share_of_its_oxygens_on_Si": 0.75, "share_of_its_oxygens_on_Hf": 0.25}}, "Si_O_Si_bridges": 40, "oxygens_on_one_Si": 16, "O_O_bonds": 0}, "structure_from_the_learned_potentials": {"cell_angstrom": [10.5, 10.5, 29.0], "elements": "Si O O Si O O Si O O O O O O O O O O O Si Si O Si O O O O Si Si O O Si O O Si Si O Si O Si Si O O O O Si Si O O O O O O O Si Si O O O Si Si Si O O Si O O O Si O O O Si O Hf Hf O Hf O O O Hf O O Hf O O O O O O Hf Hf Hf O O O O Hf O Hf Hf O O Hf Hf O O Hf O Hf Hf O Hf O Hf O Hf O O O O O Hf O O Hf O O O Hf O O O O O O O O O O O Hf O Hf O Dy Dy O O O O O Hg Hg Dy O Hg Hg O O Dy O", "tags": "110110010111001001101111011001000100010100000111100100100011011010001010111222122112212221121211222211121221122221121111221122121121211221221112111111111111111111", "positions_angstrom": [[3.587, 0.545, 13.815], [3.082, 6.685, 9.795], [6.627, 9.704, 5.388], [7.342, 4.524, 11.776], [7.66, 4.612, 10.157], [6.718, 4.893, 7.582], [4.509, 2.993, 8.295], [5.874, 2.94, 9.164], [7.6, 8.615, 7.679], [0.724, 3.414, 12.902], [8.115, 7.7, 12.557], [4.256, 10.465, 12.42], [5.556, 5.339, 5.244], [1.045, 4.351, 5.905], [4.064, 9.714, 9.878], [8.348, 3.036, 8.245], [1.243, 9.675, 5.519], [6.361, 5.834, 11.948], [2.041, 7.453, 10.801], [0.204, 8.68, 6.295], [5.59, 8.369, 11.842], [8.823, 0.572, 18.225], [2.559, 1.668, 13.274], [6.811, 10.282, 9.797], [4.457, 6.346, 7.364], [6.735, 3.072, 12.17], [4.295, 9.217, 11.424], [7.862, 9.688, 6.464], [9.864, 2.401, 6.208], [0.907, 6.546, 11.562], [4.021, 10.445, 8.404], [7.293, 3.114, 5.796], [2.915, 6.08, 5.271], [0.729, 2.252, 9.669], [3.371, 5.82, 8.427], [4.822, 3.277, 6.715], [7.117, 3.914, 8.825], [0.546, 0.67, 9.349], [1.555, 5.878, 6.161], [6.865, 7.377, 11.627], [3.652, 4.265, 8.844], [3.831, 10.454, 5.284], [1.917, 5.953, 7.742], [3.85, 1.557, 8.494], [6.113, 4.17, 6.243], [2.126, 2.898, 12.311], [7.22, 7.607, 10.041], [2.704, 9.911, 14.584], [5.115, 5.669, 18.024], [1.891, 1.73, 6.137], [5.171, 9.845, 7.423], [1.98, 2.447, 10.718], [8.015, 0.734, 6.953], [0.844, 2.901, 6.641], [8.93, 0.386, 15.242], [9.223, 9.119, 5.786], [2.683, 10.059, 7.569], [0.941, 3.118, 8.255], [0.211, 9.586, 9.349], [7.684, 8.99, 9.32], [2.395, 0.167, 6.082], [3.074, 8.156, 11.897], [9.266, 9.328, 15.064], [8.362, 2.306, 6.774], [1.278, 8.752, 10.225], [4.749, 7.971, 5.365], [0.517, 7.113, 5.903], [4.431, 6.442, 5.75], [9.204, 9.323, 9.839], [0.293, 8.938, 7.902], [9.93, 2.89, 10.381], [5.069, 9.499, 5.824], [7.24, 8.758, 17.844], [3.552, 0.509, 18.533], [8.806, 7.673, 18.288], [3.682, 9.17, 21.936], [4.8, 7.422, 22.225], [6.164, 0.419, 23.697], [2.524, 2.423, 18.426], [3.681, 5.676, 21.937], [4.797, 0.421, 22.222], [10.162, 5.2, 15.021], [8.686, 4.768, 12.677], [7.463, 9.165, 23.326], [3.682, 2.173, 21.935], [2.736, 5.335, 18.809], [8.932, 5.668, 21.937], [6.209, 2.165, 21.739], [8.607, 0.415, 23.748], [7.54, 3.686, 19.294], [0.997, 5.811, 19.599], [2.214, 9.169, 23.33], [3.748, 7.228, 18.32], [3.358, 3.923, 23.749], [2.455, 4.495, 16.253], [5.087, 3.902, 20.079], [8.607, 3.914, 23.747], [4.797, 3.924, 22.223], [8.612, 7.417, 23.754], [7.46, 2.164, 23.323], [3.788, 3.971, 17.591], [0.135, 7.532, 17.208], [7.558, 0.6, 19.272], [2.212, 2.171, 23.325], [8.952, 3.991, 17.844], [0.916, 3.922, 23.699], [8.934, 9.165, 21.936], [0.961, 9.324, 19.501], [0.177, 5.053, 17.856], [10.051, 7.417, 22.228], [10.047, 3.916, 22.224], [0.963, 9.16, 21.746], [7.462, 5.666, 23.326], [10.198, 7.465, 19.965], [6.228, 9.07, 19.506], [3.364, 7.424, 23.756], [0.906, 2.071, 19.653], [4.537, 9.175, 18.258], [7.515, 7.428, 19.94], [5.046, 0.444, 20.078], [6.21, 9.163, 21.742], [6.17, 7.417, 23.699], [1.079, 5.996, 16.163], [5.062, 3.812, 15.938], [6.166, 3.92, 23.697], [2.212, 5.672, 23.329], [10.287, 0.444, 20.193], [0.959, 2.165, 21.741], [4.738, 1.134, 14.75], [6.188, 2.218, 19.655], [6.21, 5.667, 21.741], [9.733, 9.7, 18.192], [0.96, 5.665, 21.743], [0.097, 3.926, 20.106], [2.289, 0.398, 20.057], [3.358, 0.423, 23.747], [8.931, 2.164, 21.933], [2.18, 7.659, 19.522], [0.92, 7.416, 23.704], [0.916, 0.421, 23.698], [8.21, 3.413, 16.173], [6.462, 5.653, 19.539], [5.031, 7.348, 20.038], [10.048, 0.416, 22.224], [8.103, 0.646, 16.728], [9.784, 6.716, 13.402], [6.382, 2.022, 15.788], [8.021, 5.816, 18.042], [0.985, 7.448, 14.602], [10.375, 1.135, 15.334], [9.736, 1.986, 18.3], [7.99, 1.314, 14.289], [6.94, 1.343, 11.091], [3.226, 7.736, 14.298], [0.844, 9.395, 15.864], [3.275, 4.063, 12.36], [4.178, 4.022, 14.144], [0.075, 4.763, 10.86], [5.095, 2.003, 17.914], [1.936, 9.976, 17.774], [9.581, 3.152, 14.278], [2.958, 7.223, 16.456]]}, "structure_after_r2SCAN": {"cell_angstrom": [10.5, 10.5, 29.0], "elements": "Si O O Si O O Si O O O O O O O O O O O Si Si O Si O O O O Si Si O O Si O O Si Si O Si O Si Si O O O O Si Si O O O O O O O Si Si O O O Si Si Si O O Si O O O Si O O O Si O Hf Hf O Hf O O O Hf O O Hf O O O O O O Hf Hf Hf O O O O Hf O Hf Hf O O Hf Hf O O Hf O Hf Hf O Hf O Hf O Hf O O O O O Hf O O Hf O O O Hf O O O O O O O O O O O Hf O Hf O Dy Dy O O O O O Hg Hg Dy O Hg Hg O O Dy O", "tags": "110110010111001001101111011001000100010100000111100100100011011010001010111222122112212221121211222211121221122221121111221122121121211221221112111111111111111111", "positions_angstrom": [[3.844, 0.659, 13.577], [3.119, 6.756, 9.748], [6.627, 9.704, 5.388], [7.52, 4.597, 11.746], [7.682, 4.643, 10.121], [6.718, 4.893, 7.582], [4.509, 2.993, 8.295], [5.878, 2.942, 9.172], [7.6, 8.615, 7.679], [1.165, 3.712, 12.677], [8.155, 7.826, 12.476], [4.57, 10.645, 12.166], [5.556, 5.339, 5.244], [1.045, 4.351, 5.905], [4.133, 9.652, 9.795], [8.348, 3.036, 8.245], [1.243, 9.675, 5.519], [6.476, 5.843, 11.989], [2.094, 7.592, 10.712], [0.204, 8.68, 6.295], [5.585, 8.311, 11.896], [9.39, 0.864, 17.553], [2.89, 1.858, 13.083], [6.848, 10.276, 9.85], [4.457, 6.346, 7.364], [7.063, 3.121, 12.272], [4.428, 9.29, 11.332], [7.862, 9.688, 6.464], [9.864, 2.401, 6.208], [0.926, 6.706, 11.414], [4.021, 10.445, 8.404], [7.293, 3.114, 5.796], [2.915, 6.08, 5.271], [0.735, 2.259, 9.653], [3.371, 5.82, 8.427], [4.822, 3.277, 6.715], [7.117, 3.914, 8.825], [0.385, 0.718, 9.295], [1.555, 5.878, 6.161], [6.912, 7.395, 11.614], [3.652, 4.265, 8.844], [3.831, 10.454, 5.284], [1.917, 5.953, 7.742], [3.85, 1.557, 8.494], [6.113, 4.17, 6.243], [2.452, 3.01, 12.036], [7.155, 7.601, 10.01], [2.964, 9.939, 14.123], [5.646, 5.995, 17.338], [1.891, 1.73, 6.137], [5.171, 9.845, 7.423], [2.074, 2.336, 10.575], [8.015, 0.734, 6.953], [0.844, 2.901, 6.641], [9.249, 0.279, 14.629], [9.223, 9.119, 5.786], [2.683, 10.059, 7.569], [0.941, 3.118, 8.255], [0.183, 9.617, 9.33], [7.682, 8.977, 9.318], [2.395, 0.167, 6.082], [3.146, 8.305, 11.779], [9.579, 9.185, 14.618], [8.362, 2.306, 6.774], [1.361, 8.922, 10.176], [4.749, 7.971, 5.365], [0.517, 7.113, 5.903], [4.431, 6.442, 5.75], [9.211, 9.239, 9.846], [0.293, 8.938, 7.902], [10.032, 2.971, 10.474], [5.069, 9.499, 5.824], [7.751, 9.067, 17.199], [4.062, 0.819, 17.832], [9.309, 7.974, 17.689], [4.222, 9.509, 21.227], [5.339, 7.76, 21.516], [6.704, 0.757, 22.988], [3.07, 2.734, 17.744], [4.22, 6.014, 21.228], [5.337, 0.759, 21.513], [10.404, 5.219, 14.827], [8.93, 4.954, 12.476], [8.003, 9.503, 22.617], [4.222, 2.511, 21.226], [3.219, 5.662, 18.078], [9.472, 6.006, 21.228], [6.748, 2.503, 21.03], [9.147, 0.753, 23.039], [8.065, 4.016, 18.472], [1.459, 6.157, 18.868], [2.754, 9.507, 22.621], [4.256, 7.54, 17.729], [3.898, 4.261, 23.04], [3.051, 4.666, 15.568], [5.634, 4.228, 19.347], [9.147, 4.252, 23.038], [5.337, 4.262, 21.514], [9.152, 7.755, 23.045], [7.999, 2.502, 22.614], [4.382, 4.249, 16.965], [0.793, 7.549, 16.883], [8.129, 0.919, 18.61], [2.751, 2.51, 22.616], [9.439, 4.335, 16.903], [1.455, 4.26, 22.99], [9.474, 9.503, 21.227], [1.511, 9.64, 18.851], [0.775, 5.042, 17.248], [10.591, 7.755, 21.519], [10.587, 4.254, 21.514], [1.502, 9.498, 21.036], [8.002, 6.004, 22.617], [10.698, 7.824, 19.349], [6.729, 9.405, 18.823], [3.903, 7.762, 23.047], [1.399, 2.452, 18.916], [5.056, 9.477, 17.589], [8.05, 7.707, 19.262], [5.584, 0.772, 19.366], [6.75, 9.501, 21.032], [6.71, 7.755, 22.99], [1.608, 6.038, 15.642], [5.628, 4.043, 15.295], [6.705, 4.258, 22.988], [2.751, 6.01, 22.62], [10.784, 0.797, 19.435], [1.498, 2.503, 21.032], [4.948, 1.143, 14.613], [6.778, 2.535, 18.957], [6.75, 6.005, 21.032], [10.298, 9.962, 17.46], [1.5, 6.004, 21.034], [0.621, 4.251, 19.478], [2.809, 0.727, 19.351], [3.898, 0.761, 23.038], [9.471, 2.502, 21.224], [2.713, 7.967, 18.931], [1.46, 7.754, 22.995], [1.456, 0.759, 22.989], [8.553, 3.451, 15.418], [7.004, 5.93, 18.82], [5.579, 7.658, 19.345], [10.588, 0.754, 21.514], [8.573, 0.8, 16.096], [9.891, 6.954, 13.356], [6.773, 2.134, 15.169], [8.565, 6.15, 17.256], [1.313, 7.488, 14.194], [10.698, 1.019, 14.563], [10.255, 2.3, 17.509], [8.259, 1.105, 13.631], [7.158, 1.302, 11.197], [3.763, 7.739, 13.861], [1.257, 9.459, 15.37], [3.664, 4.062, 11.801], [4.629, 4.218, 13.557], [0.232, 4.894, 10.713], [5.647, 2.317, 17.258], [2.47, 10.216, 17.108], [9.868, 3.128, 13.684], [3.437, 7.412, 15.874]]}, "notes_on_the_results": {"known_limit": "Where our DFT code holds a lanthanide's 4f shell in the core, it uses pslibrary's PAW files with an added f projector. That projector was set by agreement with VASP, so a repeat in VASP isn't wholly independent. "}, "run_times": ["melt and quench of 2 cells with the learned potential PET-MAD, 64 runs (162 atoms): 2,277 to 5,205 s each on 4 vCPUs (AMD EPYC, Intel Xeon).", "r²SCAN relaxation in our DFT code, 122 runs (162 atoms): 187 to 1,549 s each on 16 vCPUs (AMD EPYC, Intel Xeon).", "HSE06 single point in our DFT code, 3 runs (162 atoms): 560 to 1,473 s each on 16 vCPUs (AMD EPYC, Intel Xeon)."]}